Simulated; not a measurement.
{"step": "Al(CH3CH(CH2)CH3)F* → AlF* + CH3CH(CH2)CH3*", "abbreviations": {"CH3CH(CH2)CH3": "isobutyl, C4H9"}, "face": "RuAl(110)", "about": "Part of a network of reactions for the thermal atomic layer deposition of RuAl on itself. The slab was cut from the crystal at rev-vdW-DF2's lattice (a = 2.993 Å), and is 6.3 Å thick, with its lowest 50% of atoms held and Al and Ru outermost. In rev-vdW-DF2 its surface energy is 42% above that of the lowest face that was tried, (100), at chemical potentials midway between those of the film's equilibria with its two neighbouring solids. In rev-vdW-DF2's tests of this slab with Cl, CO and an adatom, a finer k-mesh than the energies' moved an energy of adsorption by up to 0.007 eV (0.4%), a wider cell (where the site was the same) by 0.01 eV (0.6%), and more held layers by 0.05 eV (2.7%), where the percentages are of those energies' mean size. The clean slab has no moment in rev-vdW-DF2, but r²SCAN+rVV10 has a magnetic state that is 1 meV an atom lower, which isn't used.", "method": "Plane-wave PAW DFT in our DFT code. rev-vdW-DF2 made the structures and vibrations, from starts that learned potentials proposed, and r²SCAN+rVV10, optB88-vdW and RPBE are single points on those structures. optB88-vdW is close kin to rev-vdW-DF2, so their agreement shows little, and RPBE has no dispersion, so it binds large fragments too weakly. A star marks what is adsorbed. Each fragment is alone in its cell on a clean face, where a film that grows is crowded and rough. Energies are electronic, with no zero-point energy unless they say so. The slab is Al32Ru32, with its lowest 32 atoms held, in a cell of 1.01 nm² by 25 Å, with a dipole correction. Its k-mesh is 2×2 shifted for structures and 3×3 for energies, which are extrapolated from a Gaussian smearing of 0.2 eV. Each energy had a search for lower electronic states. rev-vdW-DF2's also tested for a magnet, and the other methods have spin only where it found one. Wavenumbers are with the slab held still, so by the reduced mass the stretch of a bond to one of its atoms is too low, by up to about half where that atom is much the lighter. Reactants and products are each at their lowest found, and apart, from runs that aren't among those timed here. Atoms count as bonded within 1.22 times the sum of their covalent radii plus 0.1 Å, and hollows of different stacking aren't told apart.", "search": "The learned potential PET-MAD began 18 scans and 40 guesses with the bonds half made, and refined the lowest, which it also tried at 24 other places. Another learned potential climbed from 32 copies of the lowest tops. DFT tried 4 of the lowest paths, and a lower one may exist. Moves between sites and conformers are taken to be faster than the step. One calculator jumped between all these structures, which is the likely cause of any warning on its trajectory's energy.", "known_errors": ["Against 15 barriers of small molecules on Ru, Rh, Ir and NiAl, derived from measurements (three are those of functionals that match molecular beams, one of them RPBE), the mean absolute error was 0.41 eV (46% of the mean size) in rev-vdW-DF2, 0.50 (55%) in r²SCAN+rVV10, 0.35 (39%) in optB88-vdW and 0.16 (18%) in RPBE. On average rev-vdW-DF2 put the 7 from the gas 0.56 eV (77%) too low, the 5 splittings on the surface 0.29 eV (31%) too low and the 3 recombinations 0.28 eV (22%) too high. In rev-vdW-DF2, 29 differences between them of over 0.2 eV (0.87 on average) were 58% off, and 86% had the right sign. So rev-vdW-DF2 missed our pass mark (0.2 eV and 25%, with differences under 50% off and 85% right in sign). RPBE met it. Trends between faces are barely tested. No measured case had a halogen, a precursor or a large ligand, or was on Mo or a silicide.", "In all 26 whole reactions that were checked against tabulated enthalpies (of metal halides, carbonyls and RuO₄), all four methods put the way from the gaseous precursor to the film too far uphill, by a mean 1.6 to 1.9 eV a molecule (47% to 57% of the mean size). Their spread doesn't show this error, and how it's shared among the steps is unknown.", "A random 162 steps were searched again on PET-MAD alone, about three times as hard and from another seed. In rev-vdW-DF2 its top was over 0.1 eV lower (about 14% of a typical barrier) in 24, and that much higher in 11. Only 10 of the lower ones were converged saddles that lead to the products, and those were at most 0.5 eV lower.", "As a test of the program alone, VASP made r²SCAN+rVV10 single points on the same structures for 1099 steps of smaller fragments without spin. Its barriers differed from our DFT code's by a mean 0.004 eV (0.6% of their mean size), and by at most 0.03."], "outcome": "The top is a saddle that was converged on DFT's forces, with a negative curvature along its mode. DFT relaxations from its two sides gave the structures before and after it. Those could stop at 0.05 eV/Å, so either may be a shelf and no true minimum.", "top_above_the_reactants_eV": {"rev-vdW-DF2": 0.05, "r²SCAN+rVV10": 0.1, "optB88-vdW": 0.05, "RPBE": 0.03, "range": "0.07 eV, of values near zero (0.05 eV without RPBE)"}, "reaction_energy_eV": {"rev-vdW-DF2": -0.41, "r²SCAN+rVV10": -0.44, "optB88-vdW": -0.29, "RPBE": -0.26, "range": "0.18 eV, 51% of their mean size (0.15 eV without RPBE)", "signs": "agree"}, "rates": {"about": "By transition-state theory, at kT/h over the highest in free energy of the top and the two sides, with no tunnelling, diffusion or count of equivalent paths. Where two fragments meet, a constant is per site, and is to be multiplied by both coverages. The adsorbate's atoms vibrate harmonically on a rigid slab, with imaginary modes and those under 50 cm⁻¹ raised to that, which understates the entropy of what is loosely bound.", "°C": [200, 300, 400], "forward": {"rev-vdW-DF2_zero_point_change_to_the_top_eV": -0.02, "rev-vdW-DF2_prefactor_over_the_top_at_300_°C_per_s": "6.0e+12", "log10_rate_constant_per_s": {"rev-vdW-DF2": [12.4, 12.5, 12.5], "r²SCAN+rVV10": [11.9, 12.1, 12.2], "optB88-vdW": [12.4, 12.5, 12.6], "RPBE": [12.6, 12.7, 12.7], "range": [0.7, 0.6, 0.5], "range_without_RPBE": [0.5, 0.4, 0.4]}}, "backward": {"rev-vdW-DF2_zero_point_change_to_the_top_eV": 0.04, "rev-vdW-DF2_prefactor_over_the_top_at_300_°C_per_s": "6.4e+12", "log10_rate_constant_per_s": {"rev-vdW-DF2": [7.4, 8.4, 9.1], "r²SCAN+rVV10": [6.6, 7.7, 8.5], "optB88-vdW": [8.7, 9.5, 10.0], "RPBE": [9.3, 9.9, 10.4], "range": [2.7, 2.2, 1.9], "range_without_RPBE": [2.1, 1.8, 1.5]}}}, "in_rev-vdW-DF2": {"apart": {"Al(CH3CH(CH2)CH3)F*": "Al to 2 Al and 2 Ru; C to 1 Ru", "AlF*": "Al to 2 Al and 2 Ru", "CH3CH(CH2)CH3*": "C to 1 Al and 2 Ru; H to 1 Ru (×2); C to 1 Ru"}, "along_the_path": {"before": {"eV_against_the_top_on_the_structures_mesh": -0.02, "parting_Al1–C2_Å": 2.16, "bonded": "Al to 2 Al and 2 Ru; C to 1 Ru"}, "top": {"eV_against_the_top_on_the_structures_mesh": 0.0, "parting_Al1–C2_Å": 2.4, "bonded": "Al to 2 Al and 2 Ru; C to 1 Ru"}, "after": {"eV_against_the_top_on_the_structures_mesh": -0.28, "parting_Al1–C2_Å": 3.21, "bonded": "Al to 2 Al and 2 Ru; C to 2 Ru; H to 1 Ru"}}, "at_the_top": {"bonds_to_the_slab_Å": {"Al1–Ru(s)": [2.4, 2.48], "Al1–Al(s)": [2.81, 2.95], "C2–Ru(s)": [2.31]}, "own_bonds_Å": {"Al1–C2": 2.4, "C2–C5": 1.54, "C5–C7": 1.53, "C5–C11": 1.53, "Al1–F15": 1.67}, "bader_charge_e": 0.64, "bader_charges_e": {"Al1": 1.92, "C2": -0.39, "C5": 0.07, "C7": 0.0, "C11": 0.02, "F15": -0.88}, "work_function_eV": {"clean": 4.91, "with_it": 4.87}, "d_band_centre_of_the_bonded_atoms_when_clean_eV": -0.83, "largest_move_of_a_slab_atom_Å": 0.22, "wavenumbers_cm-1": "80i 41 49 66 121 133 162 178 190 223 245 265 292 366 393 506 583 794 796 882 905 937 983 1047 1129 1145 1180 1262 1304 1345 1359 1370 1421 1434 1444 1450 2730 2757 2867 2876 2927 2972 2994 3001 3016", "structure_Å": "Al1 0.00 0.00 1.94; C2 -1.03 -2.13 2.35; H3 -1.46 -1.44 3.10; H4 -1.91 -2.78 2.12; C5 0.02 -3.02 3.05; H6 0.48 -3.70 2.30; C7 1.18 -2.25 3.68; H8 0.83 -1.57 4.48; H9 1.73 -1.64 2.93; H10 1.92 -2.94 4.11; C11 -0.66 -3.91 4.10; H12 -1.43 -4.54 3.63; H13 -1.14 -3.30 4.87; H14 0.07 -4.57 4.59; F15 -0.11 0.58 3.51; Al(s) -1.64 1.12 -0.05; Al(s) 1.79 -1.29 -0.02; Ru(s) -0.82 -1.39 0.17; Ru(s) 0.99 1.20 0.01"}}, "run_times": ["a search for a fragment's poses with the learned potential PET-MAD (79 atoms): 471 s on 16 vCPUs (AMD EPYC).", "a search for a step's saddles with the learned potential PET-MAD (79 atoms): 983 s on 16 vCPUs (AMD EPYC).", "rev-vdW-DF2 search for a saddle and its ends in our DFT code, with the learned potential PET-MAD choosing the steps, 2 runs (79 atoms): 272 to 1,272 s each on 16 vCPUs (AMD EPYC, Intel Xeon).", "rev-vdW-DF2 relaxation of a slab in our DFT code (64 atoms): 22 s on 16 vCPUs (AMD EPYC).", "rev-vdW-DF2 single point on a slab in our DFT code, with a search for lower electronic states, 3 runs (64 to 79 atoms): 15 to 615 s each on 16 vCPUs (AMD EPYC, Intel Xeon).", "r²SCAN+rVV10 single point on a slab in our DFT code, with a search for lower electronic states, 2 runs (64 to 79 atoms): 202 to 230 s each on 16 vCPUs (Intel Xeon).", "optB88-vdW single point on a slab in our DFT code, with a search for lower electronic states, 2 runs (64 to 79 atoms): 29 to 41 s each on 16 vCPUs (AMD EPYC).", "RPBE single point on a slab in our DFT code, with a search for lower electronic states, 2 runs (64 to 79 atoms): 24 to 46 s each on 16 vCPUs (AMD EPYC, Intel Xeon).", "searches for saddles and their ends with a learned potential, and not DFT (79 atoms): 27 s on one shared H100.", "rev-vdW-DF2 force constants of an adsorbate by finite differences in our DFT code, 3 runs (79 atoms): 458 to 644 s each on 16 vCPUs (AMD EPYC, Intel Xeon)."]}